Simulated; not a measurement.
{"series": "Loss of L from Mo(CO)5L as a neutral molecule, in the gas", "what_changes": "the ligand L", "about": "These values are gathered from the members' own records, and the series may have further members that aren't given here. A pair of members is compared in the methods that have both. The methods disagree on it if two put it in opposite orders, each by more than any stated margin, and it's otherwise too close to tell if one is within that margin. Signs are counted likewise. A percentage is null where the mean size is within the margin. Agreement between methods doesn't show that they're right.", "quantities": [{"quantity": "the reaction's enthalpy at 298 K, in kJ/mol", "methods_and_checks": ["Single points, in Gaussian bases, on PBE0-D3(BJ) structures, with shared vibrational and spin–orbit terms. CCSD(T) is in a triple-zeta basis, with MP2's correction to quadruple zeta. A member may never have been made. The check that follows covers only the members that are marked as within it. On 25 measured binding enthalpies of neutral ligands (mostly CO on transition metals, and amines and ethers on group 13), ωB97M-V is off by a mean of 13 kJ/mol (12%), and misses the marks that were set beforehand."], "members": [{"member": "Mo(C2H4)(CO)5 (L = C2H4, ethylene)", "note": "It's within the check.", "ωB97M-V": 118.2, "PBE0-D3(BJ)": 118.0, "r²SCAN-D4": 117.5, "ωB97M(2)": 128.7, "CCSD(T)": 122.3}, {"member": "Mo(vtms)(CO)5 (L = vtms, vinyltrimethylsilane)", "note": "It's within the check.", "ωB97M-V": 123.7, "PBE0-D3(BJ)": 122.3, "r²SCAN-D4": 120.9, "ωB97M(2)": 136.3, "CCSD(T)": 131.2}, {"member": "Mo(C2Me2)(CO)5 (L = C2Me2, 2-butyne)", "note": "It's within the check.", "ωB97M-V": 107.5, "PBE0-D3(BJ)": 107.1, "r²SCAN-D4": 108.8, "ωB97M(2)": 118.5, "CCSD(T)": 114.3}, {"member": "Mo(CO)6 (L = CO, carbonyl)", "note": "It's within the check.", "ωB97M-V": 154.9, "PBE0-D3(BJ)": 170.3, "r²SCAN-D4": 170.4, "ωB97M(2)": 167.1, "CCSD(T)": 159.4}, {"member": "Mo(CO)5(N2) (L = N2, dinitrogen)", "note": "It's within the check.", "ωB97M-V": 76.2, "PBE0-D3(BJ)": 86.9, "r²SCAN-D4": 90.7, "ωB97M(2)": 86.8, "CCSD(T)": 81.1}, {"member": "Mo(CO)5(CNMe) (L = CNMe, methyl isocyanide)", "note": "It's within the check.", "ωB97M-V": 171.2, "PBE0-D3(BJ)": 186.9, "r²SCAN-D4": 184.3, "ωB97M(2)": 186.6, "CCSD(T)": 180.9}, {"member": "Mo(CO)5(PF3) (L = PF3, trifluorophosphine)", "note": "It's within the check.", "ωB97M-V": 154.9, "PBE0-D3(BJ)": 160.2, "r²SCAN-D4": 153.6, "ωB97M(2)": 166.6, "CCSD(T)": 161.3}, {"member": "Mo(CO)5(PH3) (L = PH3, phosphine)", "note": "It's within the check.", "ωB97M-V": 136.0, "PBE0-D3(BJ)": 145.6, "r²SCAN-D4": 135.6, "ωB97M(2)": 149.1, "CCSD(T)": 143.0}, {"member": "Mo(CO)5(PMe3) (L = PMe3, trimethylphosphine)", "note": "It's within the check.", "ωB97M-V": 188.3, "PBE0-D3(BJ)": 200.7, "r²SCAN-D4": 191.2, "ωB97M(2)": 203.0, "CCSD(T)": 197.9}, {"member": "Mo(CO)5(NMe3) (L = NMe3, trimethylamine)", "note": "It's within the check.", "ωB97M-V": 126.7, "PBE0-D3(BJ)": 126.3, "r²SCAN-D4": 127.5, "ωB97M(2)": 140.7, "CCSD(T)": 140.6}, {"member": "Mo(CO)5(py) (L = py, pyridine)", "note": "It's within the check.", "ωB97M-V": 131.7, "PBE0-D3(BJ)": 137.3, "r²SCAN-D4": 139.0, "ωB97M(2)": 146.7, "CCSD(T)": 144.3}, {"member": "Mo(CO)5(NCMe) (L = NCMe, acetonitrile)", "note": "It's within the check. ", "ωB97M-V": 117.8, "PBE0-D3(BJ)": 127.1, "r²SCAN-D4": 128.5, "ωB97M(2)": 130.0, "CCSD(T)": 125.9}, {"member": "Mo(CO)5(OH2) (L = OH2, aqua)", "note": "It's within the check.", "ωB97M-V": 73.5, "PBE0-D3(BJ)": 73.6, "r²SCAN-D4": 78.9, "ωB97M(2)": 79.0, "CCSD(T)": 76.6}, {"member": "Mo(CO)5(thf) (L = thf, tetrahydrofuran)", "note": "It's within the check.", "ωB97M-V": 102.5, "PBE0-D3(BJ)": 102.4, "r²SCAN-D4": 106.3, "ωB97M(2)": 112.2, "CCSD(T)": 111.3}, {"member": "Mo(CO)5(SMe2) (L = SMe2, dimethyl sulfide)", "note": "It's within the check.", "ωB97M-V": 130.4, "PBE0-D3(BJ)": 138.3, "r²SCAN-D4": 134.0, "ωB97M(2)": 144.6, "CCSD(T)": 140.1}], "agreement": {"margin": 4.0, "all methods": {"on_each_member's_sign": {"agree": 15, "disagree": 0}, "on_each_pair's_order": {"agree": 91, "disagree": 1, "too_close_to_tell": 13}}, "PBE0-D3(BJ) against ωB97M-V": {"on_each_member's_sign": {"agree": 15, "disagree": 0}, "on_each_pair's_order": {"agree": 97, "disagree": 1, "too_close_to_tell": 7}, "mean_difference": 5.97, "mean_absolute_difference_as_percent_of_the_mean_size": 4.9, "mean_absolute_difference_in_changes_between_members_as_percent_of_their_mean_size": 19.5}, "r²SCAN-D4 against ωB97M-V": {"on_each_member's_sign": {"agree": 15, "disagree": 0}, "on_each_pair's_order": {"agree": 93, "disagree": 1, "too_close_to_tell": 11}, "mean_difference": 4.91, "mean_absolute_difference_as_percent_of_the_mean_size": 4.4, "mean_absolute_difference_in_changes_between_members_as_percent_of_their_mean_size": 19.1}, "ωB97M(2) against ωB97M-V": {"on_each_member's_sign": {"agree": 15, "disagree": 0}, "on_each_pair's_order": {"agree": 98, "disagree": 0, "too_close_to_tell": 7}, "mean_difference": 12.2, "mean_absolute_difference_as_percent_of_the_mean_size": 9.5, "mean_absolute_difference_in_changes_between_members_as_percent_of_their_mean_size": 7.8}, "CCSD(T) against ωB97M-V": {"on_each_member's_sign": {"agree": 15, "disagree": 0}, "on_each_pair's_order": {"agree": 94, "disagree": 0, "too_close_to_tell": 11}, "mean_difference": 7.78, "mean_absolute_difference_as_percent_of_the_mean_size": 6.1, "mean_absolute_difference_in_changes_between_members_as_percent_of_their_mean_size": 9.7}}}, {"quantity": "the length of the bond that breaks, in Å", "methods_and_checks": ["Relaxed in PBE0-D3(BJ), in the DFT code. On 33 measured gas-phase bond lengths, PBE0-D3(BJ) is off by a mean of 0.009 Å (0.5%), and passes the marks that were set beforehand."], "members": [{"member": "Mo(CO)6 (L = CO, carbonyl)", "PBE0-D3(BJ)": 2.051}, {"member": "Mo(CO)5(N2) (L = N2, dinitrogen)", "PBE0-D3(BJ)": 2.138}, {"member": "Mo(CO)5(CNMe) (L = CNMe, methyl isocyanide)", "PBE0-D3(BJ)": 2.111}, {"member": "Mo(CO)5(PF3) (L = PF3, trifluorophosphine)", "PBE0-D3(BJ)": 2.369}, {"member": "Mo(CO)5(PH3) (L = PH3, phosphine)", "PBE0-D3(BJ)": 2.482}, {"member": "Mo(CO)5(PMe3) (L = PMe3, trimethylphosphine)", "PBE0-D3(BJ)": 2.499}, {"member": "Mo(CO)5(NMe3) (L = NMe3, trimethylamine)", "PBE0-D3(BJ)": 2.397}, {"member": "Mo(CO)5(py) (L = py, pyridine)", "PBE0-D3(BJ)": 2.294}, {"member": "Mo(CO)5(NCMe) (L = NCMe, acetonitrile)", "PBE0-D3(BJ)": 2.179}, {"member": "Mo(CO)5(OH2) (L = OH2, aqua)", "PBE0-D3(BJ)": 2.359}, {"member": "Mo(CO)5(thf) (L = thf, tetrahydrofuran)", "PBE0-D3(BJ)": 2.285}, {"member": "Mo(CO)5(SMe2) (L = SMe2, dimethyl sulfide)", "PBE0-D3(BJ)": 2.556}]}]}